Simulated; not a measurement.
{"formula": "Li2CdGeO4", "space_group": "Pmn2_1", "property": "band gap under pressure", "method": {"name": "r²SCAN, from cells of slightly less and more volume with the shape and atoms relaxed, at 0 K", "program": "dft", "known_error": "In our tests of r²SCAN on nine mostly stiff crystals without moments, the gap's dE/d ln V was on average 1.0 eV from the measured one and its dE/dP 7 meV per GPa, though a soft crystal's error per GPa can be many times that."}, "notes": ["The remaining notes are on the crystal's structure and ground state.", "The gap in r²SCAN is typically 20 to 30% too narrow, by our tests."], "values": {"gap_slope_with_pressure_meV_per_GPa": 19.4, "gap_slope_with_log_volume_eV": -1.52, "least_direct_gap_slope_with_log_volume_eV": -1.88, "hydrostatic_bulk_modulus_GPa": 78.3}, "structure": {"cell": {"a": 6.656, "b": 5.436, "c": 5.13}, "sites": [["Li", "4b", 0.25, 0.1705, 0], ["Cd", "2a", 0, 0.6834, 0.0039], ["Ge", "2a", 0, 0.3143, 0.4935], ["O", "2a", 0, 0.2957, 0.1507], ["O", "2a", 0, 0.6315, 0.5733], ["O", "4b", 0.2124, 0.1649, 0.6222]], "relaxed_in": "r²SCAN", "starting_structure": "a measured one from the Crystallography Open Database"}, "ground_state": {"method": "r²SCAN", "program": "dft", "energy_above_hull_meV_per_atom": 0, "band_gap_eV": 3.09, "magnetic_order": "none"}, "notes_on_the_results": {"notes": ["With 2% less and more volume (steps of 0.02 in ln V), and the shape and atoms relaxed, the pressure changes by +1.62 and −1.51 GPa, which is a bulk modulus of 78.3 GPa. Each 1% of volume changes a by 0.06%, b by 0.58% and c by 0.35%.", "The r²SCAN gap changes by +30 meV when squeezed and by −31 meV when stretched, so dE/d ln V is −1.52 eV and dE/dP is 19.4 meV per GPa.", "The least direct gap changes by +38 meV when squeezed and by −37 meV when stretched, so its dE/d ln V is −1.88 eV and its dE/dP is 24.0 meV per GPa."]}, "run_times": {"this_property": ["r²SCAN relaxation in a fixed cell, 6 runs (16 atoms, 200 k-points): from 13 s (1 step) to 32 s (5 steps) on 16 vCPUs (AMD EPYC), summing to 2.1 min.", "r²SCAN single point with band energies, 3 runs (16 atoms, bands at 43 k-points): from 16 s (48 k-points) to 18 s (54 k-points) on 4 vCPUs (AMD EPYC), summing to 51 s.", "Together these used 37 vCPU-minutes."]}}